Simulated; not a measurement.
{"formula": "As2S3", "space_group": "C2/m", "property": "phonon spectrum", "method": {"name": "harmonic phonons by finite displacements in r²SCAN+rVV10", "program": "Our DFT code for the forces and phonopy 4.13 for the interpolation, with our own scripts for the force constants and sums", "known_error": "In our tests of r²SCAN, 11 of 136 crystals with a measured structure had an imaginary mode, and in 7 crystals whose lowest mode was at 20i to 73i cm⁻¹, VASP's lay within 9 cm⁻¹ of it."}, "notes": ["The force constants are from frozen waves at 6 distinct wavevectors, on a superlattice that is at least 7 Å across. 2 further waves were calculated apart, and the interpolation doesn't use them.", "The LO–TO splitting is from Born charges and ε∞ found by perturbation theory in our DFT code with r²SCAN.", "The optical frequencies at Γ are without the shift of the longitudinal modes.", "The dispersion's lines are in the reciprocal axes of the conventional cell, and run from Γ up to the wave that doubles the primitive cell. A point with * is interpolated, which is least sure for the lowest branches, and can make a real mode imaginary. At ζ = 0 the longitudinal modes have their shift for that direction. On a superlattice under 10 Å across, a low mode with * can be off by half or more, as one was in our test of HfVGe. Here the interpolation may well make the lowest modes too soft.", "A negative frequency is an imaginary one.", "Wavevectors q are in the reciprocal axes of the conventional cell."], "caution": "Some of these results are doubtful; see the notes after them.", "structure": {"cell": {"a": 13.394, "b": 3.557, "c": 9.2, "beta": 95.42}, "sites": [["As", "4i", 0.1124, 0, 0.4292], ["As", "4i", 0.2965, 0, 0.8665], ["S", "4i", 0.139, 0, 0.9547], ["S", "4i", 0.2621, 0, 0.3308], ["S", "4i", 0.468, 0, 0.7059]], "relaxed_in": "r²SCAN+rVV10", "starting_structure": "a calculated one from the Open Quantum Materials Database"}, "values": {"has_imaginary_modes": null, "highest_frequency_cm-1": 358, "optical_frequencies_at_gamma_cm-1": [59, 59, 59, 67, 68, 84, 107, 116, 119, 145, 150, 191, 191, 203, 205, 218, 225, 244, 249, 270, 282, 310, 315, 336, 341, 346, 355], "highest_longitudinal_frequency_at_gamma_cm-1": 358, "frequencies_at_zone_boundary_cm-1": {"q = (1, 0, 1/2)": [23, 36, 39, 57, 60, 67, 70, 75, 77, 102, 129, 131, 140, 148, 192, 195, 208, 216, 226, 241, 242, 246, 264, 277, 310, 326, 337, 338, 353, 358], "q = (1/2, 1/2, 1/2)": [27, 30, 88, 94, 95, 98, 115, 118, 128, 131, 138, 141, 169, 172, 196, 197, 203, 207, 237, 243, 251, 254, 258, 258, 274, 278, 317, 321, 332, 333], "q = (0, 0, 1/2)": [29, 38, 43, 48, 54, 58, 70, 75, 77, 94, 135, 137, 139, 148, 195, 197, 205, 215, 227, 242, 247, 258, 270, 302, 315, 323, 333, 334, 350, 354], "q = (1, 0, 0)": [29, 39, 39, 46, 53, 63, 65, 68, 83, 103, 115, 125, 147, 147, 189, 202, 205, 207, 216, 226, 242, 251, 266, 280, 314, 314, 337, 347, 353, 356], "q = (1/2, 1/2, 0)": [30, 33, 84, 92, 99, 99, 105, 107, 127, 130, 137, 139, 166, 167, 197, 200, 209, 211, 236, 239, 247, 252, 261, 265, 276, 278, 318, 319, 332, 333]}, "dispersion_cm-1": {"(ζ, 0, 0)": {"ζ = 0": [0, 0, 0, 59, 59, 60, 67, 68, 84, 107, 119, 119, 145, 150, 191, 197, 204, 205, 218, 225, 244, 249, 270, 283, 311, 315, 336, 346, 351, 358], "ζ = 1/2*": [-10, 21, 29, 52, 60, 61, 68, 68, 83, 105, 117, 122, 146, 149, 190, 201, 203, 206, 217, 226, 243, 250, 268, 282, 312, 315, 337, 346, 352, 357], "ζ = 1": [29, 39, 39, 46, 53, 63, 65, 68, 83, 103, 115, 125, 147, 147, 189, 202, 205, 207, 216, 226, 242, 251, 266, 280, 314, 314, 337, 347, 353, 356]}, "(0, ζ, 0)": {"ζ = 0": [0, 0, 0, 58, 59, 67, 68, 83, 84, 107, 116, 145, 150, 178, 191, 191, 203, 218, 225, 244, 249, 270, 282, 284, 310, 315, 336, 341, 346, 355], "ζ = 1/2*": [29, 33, 87, 89, 99, 99, 104, 108, 127, 130, 138, 138, 165, 168, 198, 199, 210, 211, 237, 238, 249, 251, 262, 262, 275, 280, 317, 320, 331, 335], "ζ = 1": [29, 39, 39, 46, 53, 63, 65, 68, 83, 103, 115, 125, 147, 147, 189, 202, 205, 207, 216, 226, 242, 251, 266, 280, 314, 314, 337, 347, 353, 356]}, "(0, 0, ζ)": {"ζ = 0": [0, 0, 0, 59, 59, 66, 67, 68, 84, 107, 119, 131, 145, 150, 191, 202, 205, 218, 225, 244, 249, 257, 270, 298, 315, 320, 336, 342, 346, 356], "ζ = 1/4*": [19, 27, 29, 51, 60, 64, 66, 72, 81, 101, 127, 133, 142, 149, 192, 200, 205, 217, 226, 243, 248, 258, 269, 300, 315, 321, 334, 338, 348, 355], "ζ = 1/2": [29, 38, 43, 48, 54, 58, 70, 75, 77, 94, 135, 137, 139, 148, 195, 197, 205, 215, 227, 242, 247, 258, 270, 302, 315, 323, 333, 334, 350, 354]}}, "density_of_states": {"bin_width_cm-1": 20, "percent_of_modes": [1, 3, 5, 6, 7, 5, 7, 6, 5, 5, 8, 8, 9, 5, 3, 5, 9, 3], "percent_imaginary": 1.0}, "mean_frequency_cm-1": null, "zero_point_energy_meV_per_atom": null, "vibrational_entropy_J_per_K_mol_atoms": null, "isochoric_heat_capacity_J_per_K_mol_atoms": null}, "ground_state": {"method": "r²SCAN+rVV10", "program": "our DFT code", "energy_above_hull_meV_per_atom": 61, "magnetic_order": "none"}, "notes_on_the_results": {"notes": ["It isn't settled whether any mode is imaginary. Although no mode is imaginary at the wavevectors that were calculated, the interpolation makes 1.0% of the modes between them imaginary, down to 22i cm⁻¹. Calculated directly at q = (1/2, 0, 1/4), where it gave 18i, the lowest mode is 22 cm⁻¹. At its other dips, calculated directly, the lowest mode is 61 cm⁻¹ at q = (1/3, 1/3, 0) and 47 cm⁻¹ at q = (1, 1/5, −2/5).", "The zone's boundary is listed only where a wave doubles the cell. The softest mode there has 59% of its kinetic energy on As and 41% on S. S moves furthest.", "The sums over the modes don't count as values, since they need every mode to be real, which is in doubt. With every imaginary mode, which is 1.0% of all, taken as a real one of the same size, the sums over the zone give a mean frequency of 188 cm⁻¹, a zero-point energy of 35.0 meV per atom, and at 298 K an entropy of 33.3 and a heat capacity of 23.0 J/(K·mol of atoms).", "The remaining notes are on the crystal's structure and ground state.", "The crystal lies 61 meV per atom above another structure of this formula, a measured one (COD 9008211) in space group P2_1/c, whose strongest bonds, judged by their lengths, form layers.", "At its size, the gap in r²SCAN+rVV10 is typically 20 to 40% too narrow, by our tests, and can be under half the real one."]}, "run_times": {"this_property": ["Our DFT code, r²SCAN+rVV10 single point, 141 runs: from 9 s (10 atoms, 288 k-points) to 3.9 min (50 atoms, 4×4×4 k-mesh) on 16 vCPUs (AMD EPYC), summing to 1.7 h.", "Our DFT code, r²SCAN DFPT permittivity and Born charges with their ground state (10 atoms, 108 k-points, 525-point k-mesh for the density and further k-points of its own for the field's response): 85 s on 16 vCPUs (AMD EPYC).", "phonopy, phonon spectrum and thermal properties from given force constants (10 atoms): 4 s on 4 vCPUs (AMD EPYC).", "phonopy, phonon density of states from given force constants (10 atoms): 3 s on 4 vCPUs (AMD EPYC).", "phonopy, phonon dispersion from given force constants (10 atoms): 2 s on 4 vCPUs (AMD EPYC).", "Together these used 27 vCPU-hours."]}}